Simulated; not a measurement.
{"material": "amorphous SiO₂/largely crystalline HfO₂ with an oxide layer of Ca", "family": "dipole layers between amorphous silica and largely crystalline hafnia", "design": {"dopant": "Ca", "codopant": null, "share": 50}, "added_cations_1e14_per_cm2": {"Ca": 7.26}, "method": "Learned potentials made this structure. NEP89 quenched the two films, and PET-MAD relaxed them, and then, with every mass set to 25 u, melted the middle of the stack at 5000 K, held it at 3200 K for 4.5 ps, cooled it to 1400 K in 9 ps and then to 100 K, and relaxed it. r²SCAN at 500 eV (PAW, Γ point, dipole correction) then relaxed it for up to 12 steps, towards 0.12 eV/Å. Atoms tagged 0 stayed where the potentials put them, and those tagged 2 moved as one body. The undoped stacks' and crystalline oxides' values were calculated beforehand in the DFT code, with the same PAW files. A threshold shift is the vacuum step of a blank, which is the same stack with a layer of HfO₂, less this stack's.", "check_against_measurements": "This method missed its check: for six elements, differences between mean shifts were 0.32 V off, where 0.25 was allowed and predicting no change gives 0.44. That supports a large change's direction, and not its size. The other quantities are unchecked. No measured shift was compared for Ca.", "limits": "There is no silicon channel, gate metal or fixed charge, and the layer was put at the interface by hand. The potentials have no explicit long-range electrostatics. PET-MAD's energies favour large dipoles more than r²SCAN's do, so it probably exaggerates differences between layers. The slab's free faces can set its gap. The melt's height is fixed by an assumed volume for each oxide, which the added thickness mostly repeats.", "note": "This is one small glass. Its step scatters from glass to glass by 0.6 to 1.2 V, depending on the layer, so only the mean of many is a prediction. A state's shares are as the DFT code divides it among the atoms, and another division would give other shares.", "zero_of_the_shifts": "The blank only adds HfO₂ to HfO₂, which should shift nothing, yet its vacuum step lies 0.26 ± 0.05 V from that of the stack with no layer, for an unknown cause. So the zero of these shifts is unsure by about that much, and those from the blank were mostly more negative than the measured ones.", "threshold_shift_of_all_cells_V": {"mean": -0.842, "standard_error": 0.079, "cells": 128, "mean_from_the_stack_with_no_layer": -0.578}, "r2SCAN": {"vacuum_step_hafnia_less_silica_eV": -1.032, "slab_gap_eV": 3.899, "highest_filled_state_shares": {"Si": 0.04, "O": 0.94, "Hf": 0.0, "Ca": 0.01}, "lowest_empty_state_shares": {"Si": 0.0, "O": 0.39, "Hf": 0.61, "Ca": 0.0}, "threshold_shift_V": 0.071, "largest_force_left_eV_per_angstrom": 0.071, "dopants": {"Ca": {"effective_coordination_number": 4.72, "oxygen_bond_angstrom": 2.327, "share_of_its_oxygens_on_Si": 0.63, "share_of_its_oxygens_on_Hf": 0.37}}, "Si_O_Si_bridges": 44, "oxygens_on_one_Si": 9, "O_O_bonds": 0}, "structure_from_the_learned_potentials": {"cell_angstrom": [10.5, 10.5, 29.0], "elements": "Si O Si O O Si Si O Si O O O O Si O Si O O O O Si O Si O O Si Si Si O O O O Si O O Si O O O Si O O O Si O Si O O O O O O O Si Si O O O O O O O Si Si Si O Si O O Si O O Hf Hf Hf Hf Hf O O O Hf Hf O Hf Hf O O O O O O Hf O O O O O O Hf Hf O Hf O O O O O O Hf O O O Hf O Hf O Hf Hf O O O O O Hf O Hf O O O O O Hf Hf O Hf Hf O O O O O O O O O O O Ca O O Ca Ca O Ca Ca Ca Ca O Ca O", "tags": "1111001010010000000001011110000101010010101000101011001100011111111100112221222221112211211212121111121211121212221211212212121212211221211121221111111111111111", "positions_angstrom": [[7.043, 4.794, 9.319], [3.768, 1.316, 12.626], [0.467, 2.621, 12.752], [8.115, 8.391, 10.745], [0.617, 8.298, 5.984], [5.634, 7.336, 8.665], [3.54, 2.932, 12.814], [6.863, 6.361, 9.114], [8.629, 9.755, 11.395], [8.092, 10.269, 8.06], [0.619, 5.64, 6.12], [4.579, 6.031, 11.761], [3.835, 1.949, 5.494], [0.667, 4.243, 6.95], [4.625, 6.351, 7.839], [8.202, 0.136, 6.466], [4.425, 3.103, 7.735], [7.179, 9.641, 5.654], [0.771, 4.534, 8.548], [8.822, 2.155, 8.695], [4.677, 1.736, 8.574], [5.572, 4.356, 9.908], [8.435, 2.931, 7.328], [2.9, 8.283, 14.83], [8.442, 9.819, 12.969], [4.196, 4.936, 10.66], [3.824, 0.39, 11.24], [1.352, 7.004, 6.58], [7.817, 1.752, 6.343], [5.42, 7.312, 5.492], [9.778, 3.491, 6.628], [10.266, 9.634, 10.971], [3.579, 0.453, 6.137], [0.221, 6.074, 10.454], [2.006, 3.444, 6.517], [1.02, 10.305, 11.727], [9.753, 10.49, 5.986], [1.272, 7.04, 8.214], [3.566, 3.646, 11.374], [5.799, 8.831, 6.059], [4.784, 9.663, 11.599], [2.869, 7.014, 6.032], [4.925, 7.789, 10.046], [7.788, 0.97, 9.109], [6.238, 1.427, 8.898], [0.658, 9.84, 6.482], [8.311, 4.711, 10.377], [2.009, 0.063, 5.927], [1.036, 6.845, 13.658], [0.725, 9.852, 8.091], [8.06, 0.578, 10.63], [9.21, 9.618, 17.592], [3.978, 0.544, 7.715], [3.627, 3.347, 6.34], [10.045, 6.283, 14.134], [5.44, 7.776, 13.139], [5.976, 8.555, 7.652], [4.214, 4.76, 5.741], [7.401, 4.099, 7.851], [10.156, 4.891, 14.913], [9.166, 7.524, 14.666], [4.073, 1.464, 10.054], [9.623, 5.112, 11.279], [1.393, 5.792, 9.327], [4.584, 7.931, 11.719], [2.902, 5.511, 9.783], [2.008, 8.15, 13.498], [9.216, 5.942, 12.626], [4.566, 9.791, 5.576], [4.319, 6.324, 6.236], [2.381, 10.205, 10.918], [1.141, 9.55, 13.208], [6.868, 4.55, 21.976], [9.455, 2.796, 23.074], [4.205, 9.799, 23.067], [2.462, 4.744, 17.915], [9.457, 9.796, 23.072], [8.308, 1.05, 23.5], [5.459, 6.297, 21.491], [2.737, 6.298, 21.687], [1.621, 4.549, 21.978], [5.355, 6.491, 19.387], [4.076, 0.998, 19.402], [10.379, 2.852, 19.281], [9.454, 6.295, 23.074], [5.499, 4.552, 23.451], [9.36, 8.088, 19.669], [3.785, 6.263, 18.188], [0.248, 8.051, 23.44], [3.9, 9.626, 17.617], [6.257, 2.203, 17.657], [1.621, 8.05, 21.97], [1.419, 9.824, 17.863], [8.307, 4.549, 23.502], [2.923, 4.676, 16.007], [0.248, 4.545, 23.448], [4.122, 8.17, 19.703], [1.318, 1.089, 19.795], [2.637, 8.072, 18.295], [2.592, 1.027, 18.024], [6.652, 9.715, 17.792], [6.87, 8.044, 21.972], [6.544, 6.585, 17.824], [2.734, 2.801, 21.69], [6.632, 0.953, 19.872], [3.191, 1.451, 16.164], [6.949, 4.386, 16.174], [0.21, 2.791, 21.492], [5.4, 2.599, 19.385], [7.989, 6.295, 21.68], [6.663, 8.1, 19.852], [5.455, 2.807, 21.491], [6.871, 1.049, 21.972], [2.734, 9.8, 21.679], [10.477, 9.863, 19.318], [5.497, 1.051, 23.439], [7.909, 0.968, 17.718], [5.291, 9.832, 19.295], [8.308, 8.042, 23.5], [9.036, 6.356, 17.782], [7.984, 2.801, 21.686], [3.058, 8.053, 23.497], [8.931, 2.983, 17.631], [4.205, 2.801, 23.077], [1.392, 8.103, 19.86], [1.619, 1.049, 21.973], [9.335, 1.064, 19.296], [3.058, 1.048, 23.498], [1.279, 6.497, 17.841], [0.207, 9.8, 21.487], [5.499, 8.05, 23.443], [7.974, 8.092, 18.2], [7.779, 4.748, 17.9], [3.057, 4.552, 23.508], [4.206, 6.3, 23.076], [10.427, 6.286, 19.37], [5.457, 9.795, 21.484], [8.143, 0.977, 15.802], [1.285, 2.829, 17.751], [6.383, 4.547, 19.599], [0.214, 6.294, 21.493], [1.36, 4.6, 19.779], [0.248, 1.044, 23.446], [7.981, 9.796, 21.69], [3.911, 3.449, 18.398], [1.955, 3.133, 13.27], [9.298, 4.576, 19.578], [4.857, 3.279, 16.112], [4.489, 3.642, 13.872], [2.955, 7.851, 12.209], [4.066, 5.999, 14.08], [9.882, 8.468, 9.067], [10.325, 3.763, 11.8], [7.618, 7.648, 12.906], [8.514, 3.132, 15.189], [1.307, 3.229, 15.454], [9.482, 9.91, 14.909], [10.232, 2.168, 14.092], [4.128, 10.044, 15.366], [0.662, 1.354, 11.81]]}, "structure_after_r2SCAN": {"cell_angstrom": [10.5, 10.5, 29.0], "elements": "Si O Si O O Si Si O Si O O O O Si O Si O O O O Si O Si O O Si Si Si O O O O Si O O Si O O O Si O O O Si O Si O O O O O O O Si Si O O O O O O O Si Si Si O Si O O Si O O Hf Hf Hf Hf Hf O O O Hf Hf O Hf Hf O O O O O O Hf O O O O O O Hf Hf O Hf O O O O O O Hf O O O Hf O Hf O Hf Hf O O O O O Hf O Hf O O O O O Hf Hf O Hf Hf O O O O O O O O O O O Ca O O Ca Ca O Ca Ca Ca Ca O Ca O", "tags": "1111001010010000000001011110000101010010101000101011001100011111111100112221222221112211211212121111121211121212221211212212121212211221211121221111111111111111", "positions_angstrom": [[7.037, 4.798, 9.315], [3.738, 1.346, 12.598], [0.437, 2.665, 12.618], [8.105, 8.398, 10.738], [0.617, 8.298, 5.984], [5.634, 7.336, 8.665], [3.51, 2.984, 12.69], [6.863, 6.361, 9.114], [8.619, 9.764, 11.372], [8.092, 10.269, 8.06], [0.619, 5.64, 6.12], [4.523, 6.077, 11.691], [3.835, 1.949, 5.494], [0.667, 4.243, 6.95], [4.625, 6.351, 7.839], [8.202, 0.136, 6.466], [4.425, 3.103, 7.735], [7.179, 9.641, 5.654], [0.771, 4.534, 8.548], [8.822, 2.155, 8.695], [4.677, 1.736, 8.574], [5.569, 4.367, 9.899], [8.435, 2.931, 7.328], [2.851, 8.579, 14.865], [8.42, 9.893, 12.933], [4.178, 4.964, 10.602], [3.808, 0.413, 11.208], [1.352, 7.004, 6.58], [7.817, 1.752, 6.343], [5.42, 7.312, 5.492], [9.778, 3.491, 6.628], [10.256, 9.628, 10.946], [3.579, 0.453, 6.137], [0.195, 6.14, 10.412], [2.006, 3.444, 6.517], [0.997, 10.373, 11.641], [9.753, 10.49, 5.986], [1.272, 7.04, 8.214], [3.514, 3.651, 11.232], [5.799, 8.831, 6.059], [4.784, 9.712, 11.567], [2.869, 7.014, 6.032], [4.918, 7.843, 10.017], [7.788, 0.97, 9.109], [6.238, 1.427, 8.898], [0.658, 9.84, 6.482], [8.295, 4.748, 10.382], [2.009, 0.063, 5.927], [1.049, 7.025, 13.637], [0.725, 9.852, 8.091], [8.062, 0.594, 10.624], [9.148, 10.095, 17.25], [3.978, 0.544, 7.715], [3.627, 3.347, 6.34], [10.057, 6.488, 14.103], [5.45, 7.817, 13.07], [5.976, 8.555, 7.652], [4.214, 4.76, 5.741], [7.401, 4.099, 7.851], [10.166, 5.093, 14.872], [9.182, 7.719, 14.616], [4.073, 1.493, 10.046], [9.598, 5.209, 11.26], [1.379, 5.804, 9.314], [4.586, 7.984, 11.679], [2.893, 5.56, 9.735], [2.007, 8.335, 13.518], [9.228, 6.058, 12.6], [4.566, 9.791, 5.576], [4.319, 6.324, 6.236], [2.369, 10.242, 10.854], [1.154, 9.725, 13.159], [6.798, 5.049, 21.619], [9.386, 3.295, 22.718], [4.136, 10.298, 22.71], [2.378, 5.22, 17.564], [9.388, 10.295, 22.715], [8.239, 1.549, 23.143], [5.389, 6.796, 21.135], [2.668, 6.798, 21.33], [1.552, 5.048, 21.622], [5.282, 6.972, 19.025], [4.021, 1.492, 19.109], [10.294, 3.327, 18.951], [9.385, 6.794, 22.717], [5.43, 5.051, 23.094], [9.289, 8.575, 19.329], [3.713, 6.719, 17.828], [0.179, 8.55, 23.084], [3.829, 10.165, 17.31], [6.183, 2.685, 17.341], [1.552, 8.549, 21.614], [1.337, 10.311, 17.484], [8.238, 5.048, 23.146], [2.874, 5.031, 15.673], [0.179, 5.044, 23.092], [4.049, 8.643, 19.306], [1.26, 1.547, 19.461], [2.574, 8.545, 17.879], [2.538, 1.48, 17.742], [6.576, 10.185, 17.463], [6.801, 8.543, 21.616], [6.476, 7.068, 17.47], [2.665, 3.3, 21.334], [6.579, 1.445, 19.519], [3.089, 1.904, 15.865], [6.896, 4.854, 15.815], [0.141, 3.29, 21.136], [5.324, 3.096, 19.061], [7.92, 6.794, 21.324], [6.588, 8.578, 19.502], [5.386, 3.306, 21.134], [6.802, 1.548, 21.616], [2.665, 10.299, 21.322], [10.423, 10.327, 18.97], [5.428, 1.55, 23.083], [7.822, 1.44, 17.437], [5.217, 10.311, 18.957], [8.239, 8.541, 23.143], [8.97, 6.837, 17.455], [7.914, 3.3, 21.329], [2.989, 8.552, 23.141], [8.841, 3.426, 17.321], [4.136, 3.3, 22.72], [1.337, 8.588, 19.472], [1.55, 1.548, 21.616], [9.279, 1.526, 18.981], [2.988, 1.547, 23.141], [1.205, 6.967, 17.465], [0.138, 10.299, 21.13], [5.429, 8.549, 23.087], [7.907, 8.566, 17.861], [7.719, 5.23, 17.545], [2.988, 5.052, 23.151], [4.137, 6.799, 22.72], [10.367, 6.773, 19.012], [5.388, 10.294, 21.127], [8.001, 1.403, 15.518], [1.224, 3.283, 17.476], [6.321, 5.038, 19.246], [0.144, 6.794, 21.137], [1.29, 5.102, 19.428], [0.179, 1.543, 23.09], [7.912, 10.296, 21.334], [3.838, 3.94, 18.089], [1.928, 3.166, 13.112], [9.228, 5.059, 19.224], [4.799, 3.649, 15.865], [4.483, 3.748, 13.671], [2.979, 7.951, 12.264], [4.029, 6.152, 13.948], [9.874, 8.455, 9.058], [10.301, 3.85, 11.736], [7.608, 7.733, 12.969], [8.445, 3.494, 14.892], [1.285, 3.472, 15.244], [9.461, 10.357, 14.806], [10.201, 2.258, 13.973], [4.018, 10.507, 15.048], [0.596, 1.415, 11.648]]}, "run_times": ["melt and quench of 2 cells with the learned potential PET-MAD, 64 runs (160 atoms): 2,224 to 5,007 s each on 4 vCPUs (AMD EPYC, Intel Xeon).", "r²SCAN relaxation, 128 runs (160 atoms): 94 to 841 s each on 16 vCPUs (AMD EPYC, Intel Xeon).", "HSE06 single point, 4 runs (160 atoms): 440 to 697 s each on 16 vCPUs (AMD EPYC, Intel Xeon)."]}